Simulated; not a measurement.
{"formula": "Ba3NiZn2", "space_group": "Pnma", "property": "Bader charges", "method": {"name": "r²SCAN, with Bader's analysis of the density", "program": "our DFT code", "known_error": "In our tests on over 100 crystals, our DFT code's and VASP's mean charges of an element differed by 0.01 e in the median, and by about 0.3 e at most, in perchlorates, where our DFT code's match a calculation with all the electrons."}, "notes": ["Sites are numbered by element in the order of the structure's list, and are given only where an element's atoms differ by 0.05 e or more.", "A Bader charge is not an oxidation state: in a salt it's usually smaller, and in an alloy it also counts how the atoms share the space.", "Our own script averages the atoms' charges, and gives any maximum of the density on a bond between two like atoms of a non-metal or metalloid to those atoms.", "Electrons between the atoms, as in an electride, count as an atom's unless the density has a maximum there."], "structure": {"cell": {"a": 14.172, "b": 4.433, "c": 13.469}, "sites": [["Ba", "4c", 0.0849, 0.25, 0.1343], ["Ba", "4c", 0.2049, 0.25, 0.8251], ["Ba", "4c", 0.4041, 0.25, 0.076], ["Ni", "4c", 0.133, 0.25, 0.3815], ["Zn", "4c", 0.2603, 0.25, 0.507], ["Zn", "4c", 0.4327, 0.25, 0.8296]], "relaxed_in": "r²SCAN", "starting_structure": "a calculated one from the Alexandria database"}, "values": {"mean_charges_e": {"Ba": 0.96, "Ni": -0.93, "Zn": -0.98}, "charges_of_unlike_sites_e": {"Ba1": 0.96, "Ba2": 0.91, "Ba3": 1.01, "Zn1": -1.15, "Zn2": -0.81}, "mean_basin_volumes_Å3": {"Ba": 37.3, "Ni": 25.0, "Zn": 37.3}}, "ground_state": {"method": "r²SCAN", "program": "our DFT code", "energy_above_hull_meV_per_atom": 67, "magnetic_order": "none"}, "run_times": {"this_property": ["Our DFT code, r²SCAN single point with Bader charges (24 atoms, 108 k-points): 78 s on 16 vCPUs (Intel Xeon)."]}}